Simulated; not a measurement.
{"formula": "BaAg3F6", "space_group": "Cmmm", "property": "effective masses", "method": {"name": "r²SCAN without spin–orbit coupling or phonons, as the bare bands' conductivity masses, averaged over each edge's carriers at 300 K", "program": "The DFT code and BoltzTraP2 26.3.1"}, "notes": ["A carrier's mass is the harmonic mean over directions.", "The distance to the next band is the least at one k-point, among the states within 0.1 eV of the edge.", "The moments are held in their order, which a real crystal may have lost at 300 K. Another order, even of nearly the same energy, can halve or double a heavy mass.", "Values are capped at 50 mₑ. A heavier mass is only rough, and the interpolation's noise can make it far too light.", "The remaining notes are on the crystal's structure and ground state.", "r²SCAN can choose the wrong magnetic order, or give one to a crystal that really has none."], "caution": "Some of these results are doubtful; see the notes after them.", "structure": {"cell": {"a": 7.766, "b": 11.432, "c": 4.081}, "sites": [["Ag", "2a", 0, 0, 0], ["Ag", "4f", 0.25, 0.25, 0.5], ["Ba", "2b", 0.5, 0, 0], ["F", "4j", 0, 0.3591, 0.5], ["F", "8p", 0.1991, 0.1242, 0]], "relaxed_in": "r²SCAN", "starting_structure": "a calculated one from the Alexandria database"}, "values": {"electron_mass_mₑ": 23, "electron_masses_by_direction_mₑ": {"along a": 13, "along b": 18, "along c": "over 50"}, "electron_density_of_states_mass_mₑ": 19, "effective_density_of_conduction_states_at_300_K_per_cm3": 2.1e+21, "distance_to_the_next_conduction_band_of_its_spin_eV": 1.56, "hole_mass_mₑ": 5.7, "hole_masses_by_direction_mₑ": {"along a": 2.2, "along b": 23, "along c": 27}, "hole_density_of_states_mass_mₑ": 8.6, "effective_density_of_valence_states_at_300_K_per_cm3": 6.3e+20, "distance_to_the_next_valence_band_of_its_spin_eV": 0.04}, "ground_state": {"method": "r²SCAN", "program": "dft", "energy_above_hull_meV_per_atom": 57, "magnetic_order": "antiferromagnetic"}, "notes_on_the_results": {"notes": ["Electrons: 13.4 mₑ along a, 18.0 along b and 490 along c, with a harmonic mean of 22.7. Their density-of-states mass, with all bands and valleys, is 19.1 mₑ. At the edge's own wavevector, the next band of its spin lies 2.63 eV higher. Among the states within 0.1 eV of the edge, that vertical distance falls to about 1.56 eV.", "The gap of these bands, 0.39 eV, is well under HSE06's, 1.42, so their edges may be other states than the real ones, or have other shapes.", "The magnetic cell is twice as large as the crystal's primitive cell. That folds the bands, so the next band can be the same one, brought from another wavevector.", "The remaining notes are on the crystal's structure and ground state.", "Without a U, the gap in r²SCAN of a compound with moments on an open d shell can be several times too narrow."], "on_the_method": {"known_error": "We have no test on magnets or on bands as narrow as its electrons' and holes', whose masses depend strongly on the functional, and whose real carriers often hop as small polarons."}}, "run_times": {"this_property": ["r²SCAN single point with band energies, 6 runs (20 atoms, 294 k-points, spin-polarised): from 29 s (bands at 1 k-point) to 76 s (bands at 320 k-points) on 16 vCPUs (AMD EPYC), summing to 4.9 min.", "BoltzTraP2, band interpolation and Boltzmann transport (20 atoms, 14 bands, 201 irreducible k-points): 6 s on 4 vCPUs (AMD EPYC).", "Together these used 79 vCPU-minutes."]}}